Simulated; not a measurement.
{"film": "amorphous In–Ga oxide (In:Ga = 1:2)", "defect": "none", "method": "Plane-wave PAW DFT in VASP 6.6.1, with the potentials In_d, Ga_d_GW, Zn, O and H, at 450 eV, in a periodic amorphous cell of about 72 metal atoms, made self-consistent at the one k-point (¼, ¼, ¼). Each run begins with a rough one in PBEsol, which in a charged cell gives a BRMIX warning, as it starts from neutral atoms. Every run is a single point at a structure that r²SCAN relaxed in our DFT code, in a cell that a learned potential had quenched. The O K edge is the absorption of X-rays by one O's 1s electron, in the dipole approximation, as the mean of three polarisations. The cell is made self-consistent, without spin, with a whole 1s electron or half of one taken from that O and from the cell, in the meta-GGA r²SCAN or LAK. With that density held, the empty levels are found at four special k-points. A line's energy is its level, plus the cost in total energy of the whole hole in the same functional, plus one constant for each method, which puts crystalline ZnO's highest peak at 537.6 eV, the median of seven published spectra, which span 1.1 eV. Lines are Gaussians, 1 eV wide at half height, and there are no vibrations or excitations of a second electron. Everything is for 528 to 548 eV. The edge is where the cross-section first reaches 0.25 Mb, the mean energy is weighted by it, and a peak is a maximum that stands out by 3% of the highest. An initial-state shift is the depth of r²SCAN's 1s level with no hole, less the mean in the perfect cell. The O were drawn at random. In, Ga and Zn count as bonded to O within 2.65, 2.35 and 2.5 Å, and to H within 2.45, 2.2 and 2.25, and H to O within 1.3.", "film's_making": "The film is modelled by 8 cubic, periodic and stoichiometric cells of 180 atoms, with no surface and no hydrogen of their own. A learned potential cooled each from a melt, at 10 K/ps from 1,900 to 700 K, at no pressure. r²SCAN relaxed the cells to zero pressure, though a cube keeps a shear stress of about 1 GPa, and aged them: it put a vacancy (neutral, and +2) or a proton at each O, or a hydride beside each metal atom, relaxed, undid that and relaxed again, and kept any form that was over 0.04 eV lower with no O–O or metal–metal bond. A wider search can still find lower ones. A sputtered or ALD film isn't made so, and its structure may differ.", "known_errors": "At three sites in r²SCAN with a whole hole, a 3×3×3 mesh in place of the four k-points changed the cross-section by 1% on average, and moved the edge and peaks by at most 0.1 eV, though a faint peak can come or go. No larger cell was tried, and no second code has repeated a spectrum.", "lab_check": "Six measured peaks of crystalline β-Ga₂O₃, In₂O₃ and Mg(OH)₂ were compared with our nearest ones. On the scale that we had fixed beforehand, from the highest peaks of ZnO and MgO, r²SCAN's with a whole hole were 1.0 eV off on average, or 30% of the peaks' spacing, which misses our bar of 15%. That matched different peaks of MgO, so after seeing the spectra we set the scale here on ZnO alone. On it the miss is 0.5 eV (15%) with a whole hole in either functional, which is no fresh test. Half a hole does as well on the oxides, but gives no separate first peak in the hydroxide. The heights weren't checked, and we found no measured spectrum of a film like these or of a defect.", "summary_of": "O K edges", "density_g/cm³": 5.82, "cells": 8, "the edge of an O drawn at random, in eV": {"values": 64, "mean": {"r²SCAN, whole hole": 532.34, "r²SCAN, half a hole": 532.36, "LAK, whole hole": 532.31}, "standard_deviation": {"r²SCAN, whole hole": 0.46, "r²SCAN, half a hole": 0.55, "LAK, whole hole": 0.46}, "least": {"r²SCAN, whole hole": 531.2, "r²SCAN, half a hole": 531.11, "LAK, whole hole": 531.14}, "most": {"r²SCAN, whole hole": 533.42, "r²SCAN, half a hole": 533.64, "LAK, whole hole": 533.37}, "mean_by_the_atom's_neighbours,_or_for_a_hydroxyl's_H_by_its_O's": {"Ga3 (12 values)": {"r²SCAN, whole hole": 532.95, "r²SCAN, half a hole": 533.12, "LAK, whole hole": 532.9}, "In2Ga (16 values)": {"r²SCAN, whole hole": 531.92, "r²SCAN, half a hole": 531.87, "LAK, whole hole": 531.88}, "In2Ga2 (8 values)": {"r²SCAN, whole hole": 532.27, "r²SCAN, half a hole": 532.19, "LAK, whole hole": 532.24}, "In3Ga (4 values)": {"r²SCAN, whole hole": 532.06, "r²SCAN, half a hole": 531.93, "LAK, whole hole": 532.02}, "InGa2 (21 values)": {"r²SCAN, whole hole": 532.44, "r²SCAN, half a hole": 532.47, "LAK, whole hole": 532.41}}}, "the mean energy of an O drawn at random, in eV": {"values": 64, "mean": {"r²SCAN, whole hole": 538.67, "r²SCAN, half a hole": 539.03, "LAK, whole hole": 538.65}, "standard_deviation": {"r²SCAN, whole hole": 0.32, "r²SCAN, half a hole": 0.37, "LAK, whole hole": 0.33}, "least": {"r²SCAN, whole hole": 538.01, "r²SCAN, half a hole": 538.25, "LAK, whole hole": 537.95}, "most": {"r²SCAN, whole hole": 539.54, "r²SCAN, half a hole": 540.0, "LAK, whole hole": 539.51}, "mean_by_the_atom's_neighbours,_or_for_a_hydroxyl's_H_by_its_O's": {"Ga3 (12 values)": {"r²SCAN, whole hole": 538.91, "r²SCAN, half a hole": 539.4, "LAK, whole hole": 538.88}, "In2Ga (16 values)": {"r²SCAN, whole hole": 538.47, "r²SCAN, half a hole": 538.75, "LAK, whole hole": 538.44}, "In2Ga2 (8 values)": {"r²SCAN, whole hole": 538.54, "r²SCAN, half a hole": 538.86, "LAK, whole hole": 538.53}, "In3Ga (4 values)": {"r²SCAN, whole hole": 538.57, "r²SCAN, half a hole": 538.81, "LAK, whole hole": 538.56}, "InGa2 (21 values)": {"r²SCAN, whole hole": 538.77, "r²SCAN, half a hole": 539.17, "LAK, whole hole": 538.74}}}, "film's_spectrum,_as_the_mean_of_64_O": {"cross-section_in_Mb_at_every_0.5_eV_from_528_eV": {"r²SCAN, whole hole": "0.00 0.00 0.00 0.00 0.00 0.01 0.03 0.08 0.18 0.35 0.59 0.81 0.96 0.98 0.91 0.83 0.79 0.78 0.78 0.77 0.75 0.71 0.68 0.66 0.64 0.60 0.56 0.52 0.47 0.42 0.39 0.37 0.36 0.35 0.34 0.33 0.33 0.33 0.33 0.34 0.34", "r²SCAN, half a hole": "0.00 0.00 0.00 0.00 0.00 0.02 0.05 0.10 0.20 0.34 0.51 0.67 0.81 0.90 0.93 0.92 0.91 0.91 0.91 0.91 0.90 0.88 0.86 0.84 0.82 0.78 0.74 0.68 0.61 0.55 0.50 0.47 0.45 0.43 0.41 0.40 0.39 0.39 0.39 0.38 0.38", "LAK, whole hole": "0.00 0.00 0.00 0.00 0.00 0.01 0.03 0.08 0.19 0.36 0.59 0.80 0.94 0.96 0.90 0.83 0.78 0.76 0.75 0.73 0.71 0.67 0.64 0.63 0.61 0.57 0.54 0.50 0.46 0.41 0.39 0.37 0.36 0.35 0.34 0.33 0.33 0.33 0.33 0.33 0.33"}, "peaks_in_eV_(and_Mb)": {"r²SCAN, whole hole": "534.3 (0.99)", "r²SCAN, half a hole": "535.0 (0.93)", "LAK, whole hole": "534.3 (0.97)"}, "edge_eV": {"r²SCAN, whole hole": 532.23, "r²SCAN, half a hole": 532.2, "LAK, whole hole": 532.2}, "mean_energy_eV": {"r²SCAN, whole hole": 538.68, "r²SCAN, half a hole": 539.03, "LAK, whole hole": 538.65}}}